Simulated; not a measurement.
{"series": "Gases in amorphous Al₂O₃", "what_changes": "the gas", "about": "These values are gathered from the members' own records, and the series may have further members that aren't given here. A pair of members is compared in the methods that have both. The methods disagree on it if two put it in opposite orders, each by more than any stated margin, and it's otherwise too close to tell if one is within that margin. Signs are counted likewise. A percentage is null where the mean size is within the margin. Agreement between methods doesn't show that they're right.", "quantities": [{"quantity": "the energy of solution at the lowest site, above the free gas, in eV", "methods_and_checks": ["Plane-wave PAW DFT in VASP 6.6.1, at Γ, as medians over up to five periodic amorphous cells of about 100 to 150 atoms, each with one whole, neutral molecule or atom of the gas. The cells were quenched by a learned potential, or built by bond switching with an assumed chemistry, and then relaxed by DFT. A learned potential proposed the sites and paths, with N₂ standing in for O₂ and NO, and r²SCAN+rVV10 converged those that decide. The other methods are single points at its structures, and r²SCAN alone lacks long-range dispersion. There is no zero-point or thermal term. Only the whole gas is followed. One that reacts with a film may be held more tightly, or pass through in another form, which these values leave out. r²SCAN+rVV10's medians, with zero-point energy, were compared with measurements by marks that were set beforehand. For He, Ne, H₂, O₂, Ar and N₂ in plain, melt-quenched amorphous SiO₂ they're 0.07 eV from silica glass's heats of solution on average, and five bind too strongly. That passes the mark of 0.1 eV, but is 64% of their mean size, so it shows little more than that they're small. SiO₂ of ordinary density that was built by bond switching does the same. No other member was checked."], "members": [{"member": "He", "note": "In 5 of 5 cells, r²SCAN+rVV10 gives 0.11, 0.23, 0.09, 0.05 and 0.14.", "r²SCAN+rVV10": 0.11, "rev-vdW-DF2": 0.16, "PBE0-D3(BJ)": 0.12, "r²SCAN": 0.17}, {"member": "Ne", "note": "In 5 of 5 cells, r²SCAN+rVV10 gives 0.14, 0.38, 0.07, 0.00 and 0.21.", "r²SCAN+rVV10": 0.14, "rev-vdW-DF2": 0.33, "PBE0-D3(BJ)": 0.31, "r²SCAN": 0.29}, {"member": "Ar", "note": "In 5 of 5 cells, r²SCAN+rVV10 gives 1.10, 1.72, 0.76, 0.68 and 1.35. Doubts: the film settled round the gas.", "r²SCAN+rVV10": 1.1, "rev-vdW-DF2": 1.19, "PBE0-D3(BJ)": 1.13, "r²SCAN": 1.41}, {"member": "Kr", "note": "In 5 of 5 cells, r²SCAN+rVV10 gives 1.66, 2.35, 1.26, 1.19 and 2.20.", "r²SCAN+rVV10": 1.66, "rev-vdW-DF2": 1.71, "PBE0-D3(BJ)": 1.6, "r²SCAN": 2.05}, {"member": "H₂", "note": "In 5 of 5 cells, r²SCAN+rVV10 gives 0.08, 0.17, -0.06, 0.00 and 0.17.", "r²SCAN+rVV10": 0.08, "rev-vdW-DF2": 0.15, "PBE0-D3(BJ)": 0.03, "r²SCAN": 0.2}, {"member": "H₂O", "note": "In 5 of 5 cells, r²SCAN+rVV10 gives -0.87, -0.94, -1.22, -0.73 and -0.08. Doubts: the gas often reacted with the film in the learned potential.", "r²SCAN+rVV10": -0.87, "rev-vdW-DF2": -0.52, "PBE0-D3(BJ)": -0.87, "r²SCAN": -0.63}, {"member": "N₂", "note": "In 5 of 5 cells, r²SCAN+rVV10 gives 0.90, 0.68, 0.73, 0.55 and 1.38. Doubts: the gas sometimes reacted with the film in the learned potential.", "r²SCAN+rVV10": 0.73, "rev-vdW-DF2": 1.0, "PBE0-D3(BJ)": 0.81, "r²SCAN": 1.06}, {"member": "O₂", "note": "In 5 of 5 cells, r²SCAN+rVV10 gives 0.51, 0.39, 0.43, 0.42 and 1.02.", "r²SCAN+rVV10": 0.43, "rev-vdW-DF2": 0.64, "PBE0-D3(BJ)": 0.72, "r²SCAN": 0.75}], "agreement": {"margin": 0.05, "all methods but r²SCAN": {"on_each_member's_sign": {"agree": 7, "disagree": 0, "too_close_to_tell": 1}, "on_each_pair's_order": {"agree": 26, "disagree": 0, "too_close_to_tell": 2}}, "all methods": {"on_each_member's_sign": {"agree": 7, "disagree": 0, "too_close_to_tell": 1}, "on_each_pair's_order": {"agree": 26, "disagree": 0, "too_close_to_tell": 2}}, "rev-vdW-DF2 against r²SCAN+rVV10": {"on_each_member's_sign": {"agree": 8, "disagree": 0}, "on_each_pair's_order": {"agree": 26, "disagree": 0, "too_close_to_tell": 2}, "mean_difference": 0.16, "mean_absolute_difference_as_percent_of_the_mean_size": 25.0, "mean_absolute_difference_in_changes_between_members_as_percent_of_their_mean_size": 14.9}, "PBE0-D3(BJ) against r²SCAN+rVV10": {"on_each_member's_sign": {"agree": 7, "disagree": 0, "too_close_to_tell": 1}, "on_each_pair's_order": {"agree": 26, "disagree": 0, "too_close_to_tell": 2}, "mean_difference": 0.0587, "mean_absolute_difference_as_percent_of_the_mean_size": 13.5, "mean_absolute_difference_in_changes_between_members_as_percent_of_their_mean_size": 15.3}, "r²SCAN against r²SCAN+rVV10": {"on_each_member's_sign": {"agree": 8, "disagree": 0}, "on_each_pair's_order": {"agree": 26, "disagree": 0, "too_close_to_tell": 2}, "mean_difference": 0.24, "mean_absolute_difference_as_percent_of_the_mean_size": 37.5, "mean_absolute_difference_in_changes_between_members_as_percent_of_their_mean_size": 15.8}}}, {"quantity": "the barrier to permeation, which is the highest energy on the lowest endless path minus the free gas's, in eV", "methods_and_checks": ["Plane-wave PAW DFT in VASP 6.6.1, at Γ, as medians over up to five periodic amorphous cells of about 100 to 150 atoms, each with one whole, neutral molecule or atom of the gas. The cells were quenched by a learned potential, or built by bond switching with an assumed chemistry, and then relaxed by DFT. A learned potential proposed the sites and paths, with N₂ standing in for O₂ and NO, and r²SCAN+rVV10 converged those that decide. The other methods are single points at its structures, and r²SCAN alone lacks long-range dispersion. There is no zero-point or thermal term. Only the whole gas is followed. One that reacts with a film may be held more tightly, or pass through in another form, which these values leave out. r²SCAN+rVV10's medians, with zero-point energy, were compared with measurements by marks that were set beforehand. Plain, melt-quenched amorphous SiO₂ passes, against silica glass. For He, Ne, H₂, O₂, Ar and N₂ the barriers to diffusion are off by 0.11 eV (14%) on average, and the permeabilities, at 200 to 1,000 °C, by a factor of 5. With Kr too, the permeabilities' activation energies are off by 0.16 eV (19%). Ar's barriers are too high, and O₂'s and N₂'s too low. SiO₂ of ordinary density that was built by bond switching is too open: its permeabilities are about 30 times too high, and their activation energies just miss their mark of 25%. A looser set of four barriers to diffusion, whose real films may differ from these cells, is off by 44%, and misses its mark of 35%. He's in amorphous ZrSiO₄ is within 1%, and water's is too low by under 10% in SiO₂ and by about a quarter in porous SiCOH, but H₂'s in hydrogenated carbon is six times too high. Against membranes that probably have pores or defects, with no mark, the activation energies of He and H₂ in SiC:H are six to eight times too high, and in the most methylated SiCOH, He's is about 20% too high and CO₂'s a third of the measured one. So a deposited film may pass a gas far more easily than these cells do. No other member was checked."], "members": [{"member": "He", "note": "In 5 of 5 cells, r²SCAN+rVV10 gives 1.94, 1.40, 1.36, 1.99 and 1.54.", "r²SCAN+rVV10": 1.54, "rev-vdW-DF2": 1.61, "PBE0-D3(BJ)": 1.51, "r²SCAN": 1.6}, {"member": "Ne", "note": "In 5 of 5 cells, r²SCAN+rVV10 gives 3.44, 2.68, 2.57, 3.15 and 2.83.", "r²SCAN+rVV10": 2.83, "rev-vdW-DF2": 3.09, "PBE0-D3(BJ)": 2.96, "r²SCAN": 2.96}, {"member": "Ar", "note": "In 5 of 5 cells, r²SCAN+rVV10 gives 4.88, 4.69, 5.11, 5.41 and 4.54. Doubts: a lower path may have been missed; the film settled round the gas.", "r²SCAN+rVV10": 4.88, "rev-vdW-DF2": 4.74, "PBE0-D3(BJ)": 4.92, "r²SCAN": 5.22}, {"member": "Kr", "note": "In 5 of 5 cells, r²SCAN+rVV10 gives 6.15, 7.01, 6.41, 7.30 and 5.60. Doubts: a lower path may have been missed; a cell's value may be too low.", "r²SCAN+rVV10": 6.41, "rev-vdW-DF2": 6.29, "PBE0-D3(BJ)": 6.23, "r²SCAN": 6.81}, {"member": "H₂", "note": "In 5 of 5 cells, r²SCAN+rVV10 gives 2.27, 1.91, 1.48, 2.64 and 2.03.", "r²SCAN+rVV10": 2.03, "rev-vdW-DF2": 2.06, "PBE0-D3(BJ)": 1.92, "r²SCAN": 2.14}, {"member": "H₂O", "note": "In 1 of 5 cells, r²SCAN+rVV10 gives 1.99. Doubts: the gas often reacted with the film in DFT; the cells with no path may be the higher ones; in DFT the gas reacts on its path; a lower path may have been missed.", "r²SCAN+rVV10": 1.99, "rev-vdW-DF2": 2.27, "PBE0-D3(BJ)": 2.04, "r²SCAN": 2.24}, {"member": "N₂", "note": "In 5 of 5 cells, r²SCAN+rVV10 gives 5.24, 4.98, 5.05, 5.41 and 4.38. Doubts: the gas sometimes reacted with the film in the learned potential; a lower path may have been missed; the gas is partly an ion; a cell's value may be too low.", "r²SCAN+rVV10": 5.05, "rev-vdW-DF2": 5.21, "PBE0-D3(BJ)": 5.23, "r²SCAN": 5.38}, {"member": "O₂", "note": "In 5 of 5 cells, r²SCAN+rVV10 gives 4.72, 4.30, 3.77, 4.76 and 4.39. Doubts: the gas sometimes reacted with the film in DFT; in DFT the gas reacts on its path; the gas is partly an ion; spin has passed to the film; a lower path may have been missed; a relaxation failed; a cell's value is only a lower bound; a cell's highest top wasn't reached.", "r²SCAN+rVV10": 4.39, "rev-vdW-DF2": 4.17, "PBE0-D3(BJ)": 4.94, "r²SCAN": 4.75}], "agreement": {"margin": 0.05, "all methods but r²SCAN": {"on_each_member's_sign": {"agree": 8, "disagree": 0}, "on_each_pair's_order": {"agree": 26, "disagree": 0, "too_close_to_tell": 2}}, "all methods": {"on_each_member's_sign": {"agree": 8, "disagree": 0}, "on_each_pair's_order": {"agree": 26, "disagree": 0, "too_close_to_tell": 2}}, "rev-vdW-DF2 against r²SCAN+rVV10": {"on_each_member's_sign": {"agree": 8, "disagree": 0}, "on_each_pair's_order": {"agree": 27, "disagree": 0, "too_close_to_tell": 1}, "mean_difference": 0.04, "mean_absolute_difference_as_percent_of_the_mean_size": 4.4, "mean_absolute_difference_in_changes_between_members_as_percent_of_their_mean_size": 10.7}, "PBE0-D3(BJ) against r²SCAN+rVV10": {"on_each_member's_sign": {"agree": 8, "disagree": 0}, "on_each_pair's_order": {"agree": 26, "disagree": 0, "too_close_to_tell": 2}, "mean_difference": 0.0788, "mean_absolute_difference_as_percent_of_the_mean_size": 4.4, "mean_absolute_difference_in_changes_between_members_as_percent_of_their_mean_size": 11.8}, "r²SCAN against r²SCAN+rVV10": {"on_each_member's_sign": {"agree": 8, "disagree": 0}, "on_each_pair's_order": {"agree": 27, "disagree": 0, "too_close_to_tell": 1}, "mean_difference": 0.248, "mean_absolute_difference_as_percent_of_the_mean_size": 6.8, "mean_absolute_difference_in_changes_between_members_as_percent_of_their_mean_size": 7.3}}}, {"quantity": "the barrier to diffusion, which is the highest energy on the lowest endless path minus the lowest site's, in eV", "methods_and_checks": ["Plane-wave PAW DFT in VASP 6.6.1, at Γ, as medians over up to five periodic amorphous cells of about 100 to 150 atoms, each with one whole, neutral molecule or atom of the gas. The cells were quenched by a learned potential, or built by bond switching with an assumed chemistry, and then relaxed by DFT. A learned potential proposed the sites and paths, with N₂ standing in for O₂ and NO, and r²SCAN+rVV10 converged those that decide. The other methods are single points at its structures, and r²SCAN alone lacks long-range dispersion. There is no zero-point or thermal term. Only the whole gas is followed. One that reacts with a film may be held more tightly, or pass through in another form, which these values leave out. r²SCAN+rVV10's medians, with zero-point energy, were compared with measurements by marks that were set beforehand. Plain, melt-quenched amorphous SiO₂ passes, against silica glass. For He, Ne, H₂, O₂, Ar and N₂ the barriers to diffusion are off by 0.11 eV (14%) on average, and the permeabilities, at 200 to 1,000 °C, by a factor of 5. With Kr too, the permeabilities' activation energies are off by 0.16 eV (19%). Ar's barriers are too high, and O₂'s and N₂'s too low. SiO₂ of ordinary density that was built by bond switching is too open: its permeabilities are about 30 times too high, and their activation energies just miss their mark of 25%. A looser set of four barriers to diffusion, whose real films may differ from these cells, is off by 44%, and misses its mark of 35%. He's in amorphous ZrSiO₄ is within 1%, and water's is too low by under 10% in SiO₂ and by about a quarter in porous SiCOH, but H₂'s in hydrogenated carbon is six times too high. Against membranes that probably have pores or defects, with no mark, the activation energies of He and H₂ in SiC:H are six to eight times too high, and in the most methylated SiCOH, He's is about 20% too high and CO₂'s a third of the measured one. So a deposited film may pass a gas far more easily than these cells do. No other member was checked."], "members": [{"member": "He", "note": "In 5 of 5 cells, r²SCAN+rVV10 gives 1.83, 1.17, 1.27, 1.94 and 1.40.", "r²SCAN+rVV10": 1.4, "rev-vdW-DF2": 1.44, "PBE0-D3(BJ)": 1.35, "r²SCAN": 1.39}, {"member": "Ne", "note": "In 5 of 5 cells, r²SCAN+rVV10 gives 3.29, 2.30, 2.50, 3.15 and 2.62.", "r²SCAN+rVV10": 2.62, "rev-vdW-DF2": 2.71, "PBE0-D3(BJ)": 2.57, "r²SCAN": 2.6}, {"member": "Ar", "note": "In 5 of 5 cells, r²SCAN+rVV10 gives 3.79, 2.97, 4.35, 4.73 and 3.19. Doubts: a lower path may have been missed; the film settled round the gas.", "r²SCAN+rVV10": 3.79, "rev-vdW-DF2": 3.49, "PBE0-D3(BJ)": 3.79, "r²SCAN": 3.81}, {"member": "Kr", "note": "In 5 of 5 cells, r²SCAN+rVV10 gives 4.49, 4.66, 5.15, 6.10 and 3.40. Doubts: a lower path may have been missed; a cell's value may be too low.", "r²SCAN+rVV10": 4.66, "rev-vdW-DF2": 4.55, "PBE0-D3(BJ)": 4.62, "r²SCAN": 4.68}, {"member": "H₂", "note": "In 5 of 5 cells, r²SCAN+rVV10 gives 2.19, 1.74, 1.53, 2.64 and 1.86.", "r²SCAN+rVV10": 1.86, "rev-vdW-DF2": 1.85, "PBE0-D3(BJ)": 1.79, "r²SCAN": 1.84}, {"member": "H₂O", "note": "In 1 of 5 cells, r²SCAN+rVV10 gives 3.22. Doubts: the gas often reacted with the film in DFT; the cells with no path may be the higher ones; in DFT the gas reacts on its path; a lower path may have been missed.", "r²SCAN+rVV10": 3.22, "rev-vdW-DF2": 3.23, "PBE0-D3(BJ)": 3.22, "r²SCAN": 3.21}, {"member": "N₂", "note": "In 5 of 5 cells, r²SCAN+rVV10 gives 4.34, 4.29, 4.32, 4.86 and 2.99. Doubts: the gas sometimes reacted with the film in the learned potential; a lower path may have been missed; the gas is partly an ion; a cell's value may be too low.", "r²SCAN+rVV10": 4.32, "rev-vdW-DF2": 4.2, "PBE0-D3(BJ)": 4.37, "r²SCAN": 4.29}, {"member": "O₂", "note": "In 5 of 5 cells, r²SCAN+rVV10 gives 4.21, 3.91, 3.34, 4.35 and 3.37. Doubts: the gas sometimes reacted with the film in DFT; in DFT the gas reacts on its path; the gas is partly an ion; spin has passed to the film; a lower path may have been missed; a relaxation failed; a cell's value is only a lower bound; a cell's highest top wasn't reached.", "r²SCAN+rVV10": 3.91, "rev-vdW-DF2": 3.42, "PBE0-D3(BJ)": 4.25, "r²SCAN": 3.94}], "agreement": {"margin": 0.05, "all methods but r²SCAN": {"on_each_member's_sign": {"agree": 8, "disagree": 0}, "on_each_pair's_order": {"agree": 27, "disagree": 1}}, "all methods": {"on_each_member's_sign": {"agree": 8, "disagree": 0}, "on_each_pair's_order": {"agree": 27, "disagree": 1}}, "rev-vdW-DF2 against r²SCAN+rVV10": {"on_each_member's_sign": {"agree": 8, "disagree": 0}, "on_each_pair's_order": {"agree": 27, "disagree": 1}, "mean_difference": -0.111, "mean_absolute_difference_as_percent_of_the_mean_size": 4.5, "mean_absolute_difference_in_changes_between_members_as_percent_of_their_mean_size": 15.8}, "PBE0-D3(BJ) against r²SCAN+rVV10": {"on_each_member's_sign": {"agree": 8, "disagree": 0}, "on_each_pair's_order": {"agree": 28, "disagree": 0}, "mean_difference": 0.0225, "mean_absolute_difference_as_percent_of_the_mean_size": 2.3, "mean_absolute_difference_in_changes_between_members_as_percent_of_their_mean_size": 9.0}, "r²SCAN against r²SCAN+rVV10": {"on_each_member's_sign": {"agree": 8, "disagree": 0}, "on_each_pair's_order": {"agree": 28, "disagree": 0}, "mean_difference": -0.0025, "mean_absolute_difference_as_percent_of_the_mean_size": 0.6, "mean_absolute_difference_in_changes_between_members_as_percent_of_their_mean_size": 1.9}}}]}